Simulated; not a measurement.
{"formula": "Zr2Ni2AlSb", "space_group": "I-42d", "property": "Mössbauer parameters", "of": {"nucleus": "121Sb"}, "method": {"name": "r²SCAN", "program": "dft", "known_error": "In our tests its isomer shifts missed 16 measured ones by 0.5 mm/s on average, and its quadrupole couplings missed 83 measured ones of various elements, three of them Sb's, by 10% in the median."}, "notes": ["The parameters are for atoms at rest. Velocities are for the γ ray of 37.13 keV. The coupling is eQVzz, for the ground level's tabulated quadrupole moment Q of −543 mb (Stone, IAEA, INDC(NDS)-0833, 2021).", "The isomer shift is against InSb, from the density at the nucleus by a straight line that is fitted to the measured shifts of 16 sites. In our tests that line put InSb itself at +0.47 mm/s, and not at zero. How well it ranks similar crystals hasn't been tested.", "Spin–orbit coupling is left out, which can move the gradients at and beside Sb. In our tests it moved some heavy elements' by next to nothing, and Bi's in Bi₂Se₃ by over half.", "The remaining notes are on the crystal's structure and ground state.", "In an intermetallic compound, boride, carbide or silicide of a transition metal, the gap in r²SCAN can be too wide as well as too narrow."], "values": {"sites": {"Sb": {"isomer_shift_mm_per_s": 2.59, "quadrupole_coupling_mm_per_s": -1.22, "Vzz_1e21_V_per_m2": 2.78, "asymmetry": 0, "Vzz_axis": "along c"}}}, "structure": {"cell": {"a": 6.022, "c": 12.049}, "sites": [["Zr", "8c", 0, 0, 0.244], ["Ni", "8d", 0.2454, 0.25, 0.125], ["Al", "4a", 0, 0, 0], ["Sb", "4b", 0, 0, 0.5]], "relaxed_in": "r²SCAN", "starting_structure": "a calculated one from the Open Quantum Materials Database"}, "ground_state": {"method": "r²SCAN", "program": "dft", "energy_above_hull_meV_per_atom": 0, "magnetic_order": "none"}, "notes_on_the_results": {"notes": ["By Löwdin's projections, Sb's valence shell holds 1.51 s and 3.80 p electrons, of which the p orbital along the axis of Vzz holds 1.27 electrons, and the two across it 1.27 each on average. These counts move charge from anions to cations, so they compare only between sites with like neighbours, and to about 0.03 electron. In our tests an imbalance of under 0.2 electron followed the gradient poorly. In a few test crystals an s electron was worth about −19 mm/s of shift, and a p electron +1."]}, "run_times": {"this_property": ["r²SCAN single point with electric field gradients (12 atoms, 200 k-points): 16 s on 4 vCPUs (AMD EPYC).", "r²SCAN single point (12 atoms, 200 k-points): 28 s on 4 vCPUs (AMD EPYC).", "Together these used 2.9 vCPU-minutes."]}}